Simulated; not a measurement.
{"series": "Mo on Al's site in AlN, at each charge, as a scatterer of heat", "what_changes": "the charge", "about": "These values are gathered from the members' own records, and the series may have further members that aren't given here. A pair of members is compared in the methods that have both. The methods disagree on it if two put it in opposite orders, each by more than any stated margin, and it's otherwise too close to tell if one is within that margin. Signs are counted likewise. A percentage is null where the mean size is within the margin. Agreement between methods doesn't show that they're right.", "quantities": [{"quantity": "the thermal resistivity that 1e20 defects per cm³ add at 300 K, in m K/kW", "methods_and_checks": ["Each value is from VASP's force constants in that method, our T-matrix for one defect, and phono3py's Boltzmann equation, with our own sum over the three lowest branches. HSE06 and PBEsol take part of their force constants from r²SCAN, so the three aren't independent. Scattering by free carriers is left out, and for dopants that give them the measured added resistivity is typically four times r²SCAN's. For other impurities r²SCAN's is typically off by a factor of 1.6, either way. Both missed our pass mark of 1.5. Defects nearly always lower the conductivity, so the tally of signs says little here."], "members": [{"member": "a charge of +3", "r²SCAN": 5.72, "HSE06": 5.78, "PBEsol": 6.38}, {"member": "a charge of +1", "r²SCAN": 4.82, "HSE06": 4.86, "PBEsol": 5.32}, {"member": "a charge of −1", "note": "It's rough in r²SCAN, for a reason that its own record gives.", "r²SCAN": 6.87}], "agreement": {"all methods": {"on_each_member's_sign": {"agree": 2, "disagree": 0}, "on_each_pair's_order": {"agree": 1, "disagree": 0}}, "HSE06 against r²SCAN": {"on_each_member's_sign": {"agree": 2, "disagree": 0}, "on_each_pair's_order": {"agree": 1, "disagree": 0}, "mean_difference": 0.05, "mean_absolute_difference_as_percent_of_the_mean_size": 0.9, "mean_absolute_difference_in_changes_between_members_as_percent_of_their_mean_size": 2.2}, "PBEsol against r²SCAN": {"on_each_member's_sign": {"agree": 2, "disagree": 0}, "on_each_pair's_order": {"agree": 1, "disagree": 0}, "mean_difference": 0.58, "mean_absolute_difference_as_percent_of_the_mean_size": 11.0, "mean_absolute_difference_in_changes_between_members_as_percent_of_their_mean_size": 17.8}}}, {"quantity": "the fall in the conductivity, as a mean over directions, at 300 K with 1e20 defects per cm³, in per cent", "methods_and_checks": ["Each value is from VASP's force constants in that method, our T-matrix for one defect, and phono3py's Boltzmann equation, with our own sum over the three lowest branches. HSE06 and PBEsol take part of their force constants from r²SCAN, so the three aren't independent. Scattering by free carriers is left out, and for dopants that give them the measured added resistivity is typically four times r²SCAN's. For other impurities r²SCAN's is typically off by a factor of 1.6, either way. Both missed our pass mark of 1.5. Defects nearly always lower the conductivity, so the tally of signs says little here."], "members": [{"member": "a charge of +3", "r²SCAN": 66.0, "HSE06": 65.9, "PBEsol": 66.3}, {"member": "a charge of +1", "r²SCAN": 62.0, "HSE06": 61.9, "PBEsol": 62.1}, {"member": "a charge of −1", "note": "It's rough in r²SCAN, for a reason that its own record gives.", "r²SCAN": 70.0}], "agreement": {"margin": 1.0, "all methods": {"on_each_member's_sign": {"agree": 2, "disagree": 0}, "on_each_pair's_order": {"agree": 1, "disagree": 0}}, "HSE06 against r²SCAN": {"on_each_member's_sign": {"agree": 2, "disagree": 0}, "on_each_pair's_order": {"agree": 1, "disagree": 0}, "mean_difference": -0.1, "mean_absolute_difference_as_percent_of_the_mean_size": 0.2, "mean_absolute_difference_in_changes_between_members_as_percent_of_their_mean_size": 0.0}, "PBEsol against r²SCAN": {"on_each_member's_sign": {"agree": 2, "disagree": 0}, "on_each_pair's_order": {"agree": 1, "disagree": 0}, "mean_difference": 0.2, "mean_absolute_difference_as_percent_of_the_mean_size": 0.3, "mean_absolute_difference_in_changes_between_members_as_percent_of_their_mean_size": 5.0}}}, {"quantity": "the guest's mean stiffness against being moved alone, as a change in per cent from that of the atom that it replaces", "methods_and_checks": ["Each value is from VASP's force constants in that method, our T-matrix for one defect, and phono3py's Boltzmann equation, with our own sum over the three lowest branches. HSE06 and PBEsol take part of their force constants from r²SCAN, so the three aren't independent. Scattering by free carriers is left out, and for dopants that give them the measured added resistivity is typically four times r²SCAN's. For other impurities r²SCAN's is typically off by a factor of 1.6, either way. Both missed our pass mark of 1.5."], "members": [{"member": "a charge of +3", "r²SCAN": 97.0, "HSE06": 108.0, "PBEsol": 101.0}, {"member": "a charge of +1", "r²SCAN": 12.0, "HSE06": 15.0, "PBEsol": 18.0}, {"member": "a charge of −1", "note": "It's rough in r²SCAN, for a reason that its own record gives.", "r²SCAN": -37.0}], "agreement": {"margin": 2.0, "all methods": {"on_each_member's_sign": {"agree": 2, "disagree": 0}, "on_each_pair's_order": {"agree": 1, "disagree": 0}}, "HSE06 against r²SCAN": {"on_each_member's_sign": {"agree": 2, "disagree": 0}, "on_each_pair's_order": {"agree": 1, "disagree": 0}, "mean_difference": 7.0, "mean_absolute_difference_as_percent_of_the_mean_size": 12.8, "mean_absolute_difference_in_changes_between_members_as_percent_of_their_mean_size": 9.4}, "PBEsol against r²SCAN": {"on_each_member's_sign": {"agree": 2, "disagree": 0}, "on_each_pair's_order": {"agree": 1, "disagree": 0}, "mean_difference": 5.0, "mean_absolute_difference_as_percent_of_the_mean_size": 9.2, "mean_absolute_difference_in_changes_between_members_as_percent_of_their_mean_size": 2.4}}}]}